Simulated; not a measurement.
{"formula": "Ca2AgZn7", "space_group": "P-4m2", "property": "optical response and colour of a metal", "method": {"name": "r²SCAN", "program": "dft", "known_error": "In our tests on 21 metals, its reflectance near 633 nm missed the measured one by 4 percentage points in the median, but by 19 to 28 in copper, TiN and AuAl₂, and in an earlier test by 38 in VN."}, "notes": ["The spectrum is that of independent particles, without local fields or spin–orbit coupling. The free electrons' damping isn't calculated, but taken as 0.1 eV. The transitions between bands are smeared by 0.1 eV, and their lifetimes, which would smooth peaks and dips, are left out.", "A reflectance is a flat surface's at normal incidence, and the colour is that of its mirror reflection in daylight. They and ε are means over polarisations. The film is free-standing and has that mean ε, and the sunlight is AM1.5G. The sphere is far smaller than the wavelength, and a value for a range is a mean over photon energy.", "The lowest plasmon is taken as the first energy at which ε₁ rises through zero with an ε₂ under 2, or under 5 if that zero is sharp. The strongest peak of energy loss can lie far higher. Over 8 eV ε₁ often grazes zero, so the plasmon can be many eV wide, and another zero could have counted. Its energy hasn't been tested against measurement."], "structure": {"cell": {"a": 4.159, "c": 10.93}, "sites": [["Ca", "2g", 0, 0.5, 0.2563], ["Ag", "1a", 0, 0, 0], ["Zn", "1b", 0.5, 0.5, 0], ["Zn", "1c", 0.5, 0.5, 0.5], ["Zn", "1d", 0, 0, 0.5], ["Zn", "2g", 0, 0.5, 0.6321], ["Zn", "2g", 0, 0.5, 0.8577]], "relaxed_in": "r²SCAN", "starting_structure": "a calculated one from the Alexandria database"}, "values": {"unscreened_plasma_energy_of_free_electrons_eV": 6.42, "least_unscreened_plasma_energy_over_polarisations_eV": 5.64, "polarisation_of_plasmon_and_onset": "across c", "lowest_plasmon_eV": 10.77, "interband_onset_eV": null, "reflectance_percent": {"450 nm": 71, "550 nm": 81, "633 nm": 84, "650 nm": 84}, "permittivity_at_633_nm": {"ε1": -20, "ε2": 9.2}, "interband_ε2": {"0.5 eV": 83, "0.75 eV": 49, "1 eV": 25, "1.25 eV": 18, "1.5 eV": 20, "2 eV": 8.0, "3 eV": 4.2, "5 eV": 4.6}, "plasmonic_quality_−ε1/ε2_at_633_nm": 2.2, "colour_CIELAB": {"L*": 92, "a*": -1, "b*": 8, "C*": 8}, "sunlight_absorbed_by_an_opaque_piece_percent": 20, "daylight_through_a_10_nm_film_percent": 37, "width_of_hyperbolic_range_eV": 0.0, "absorption_of_a_small_sphere_in_water_um2_per_um3": {"400 to 700 nm": 27, "700 to 1350 nm": 2.6}, "mean_interband_ε2_from_800_to_2500_nm": 34}, "ground_state": {"method": "r²SCAN", "program": "dft", "energy_above_hull_meV_per_atom": 37, "magnetic_order": "none"}, "notes_on_the_results": {"notes": ["The free electrons' plasma energy is 6.42 eV (6.8 across c and 5.6 along c). The plasmon is given for light polarised across c, where the crystal conducts best. With the transitions between bands, the lowest plasmon lies at 10.77 eV, where that polarisation's ε₁ rises through zero and ε₂, with the free electrons' part, is 0.68.", "Up to 8 eV, the mean ε₂ of the transitions between bands has a local peak of 6.1 at 3.7 eV. For light polarised across c, the ε₂ of the transitions between bands is already over 1 at 0.3 eV, the lowest energy that is looked at, so no onset is given. A clear window, in which it stays under 1 just above the plasmon, is looked for only where the plasmon lies under 5 eV.", "At 633 nm, depending on the polarisation, it reflects 83% across c and 86% along c, a contrast of 3 points.", "The absorption of a small sphere of it in water has no strong, clear peak between 0.5 and 5 eV, but rises to 111 μm² per μm³ by 5 eV. The sphere's plasmon needs ε₁ near −3.5 and a small ε₂."]}, "run_times": {"this_property": ["r²SCAN single point with independent-particle optics (10 atoms, 324 k-points, 162-point k-mesh for the optics, 132 bands, k·p interpolation between the k-points): 1.9 min on 4 vCPUs (AMD EPYC)."]}}